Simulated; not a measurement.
{"formula": "TlCuTc2O8", "space_group": "C2/m", "property": "relaxed structure and formation energy", "method": {"name": "r²SCAN", "program": "our DFT code", "known_error": "On oxides and halides in our tests, it missed measured formation enthalpies by 0.07 eV per atom and volumes by 1% on average. Its competing phases and elements may have used any of our builds. Put on one zero, their energies agreed within 0.13 meV per atom in nine of ten, but about one magnetic run in fifty ended in another state."}, "notes": ["The values with spin–orbit coupling rest on a further run, with no atom moved. All the others leave it out. In our tests on six compounds, our DFT code and VASP differed by 0.01 eV per atom on average in the coupling's effect on the formation energy.", "The hull is built from a list of measured and predicted phases of these elements, in the same method. Most of those were relaxed by a learned potential and then loosely by DFT, which in a few left the potential's cell as it was.", "In our tests the cohesive energies of 22 transition metals missed by 0.4 eV per atom on average, and a compound carries its elements' errors in proportion.", "Without spin–orbit coupling, which lowers free atoms of Tl, Pb, Bi and Po, the cohesive energy is too high.", "The density takes Tc's mass number as 98.", "A label such as O1 counts that element's sites, in the structure's order.", "The formation energy is relative to hcp Tl, fcc Cu, hcp Tc and O₂ molecules.", "Our list of phases has no other structure of this formula, so none was compared.", "r²SCAN binds monovalent Cu in oxides too weakly against divalent Cu and the metal, by about 0.1 eV for each Cu atom in our test against measurement. So it makes Cu₂O unstable against CuO and Cu, though the real one is stable.", "Technetium has no stable isotope, so this crystal is radioactive.", "r²SCAN puts Cu's and Ag's filled d levels too high, so such a compound's gap is typically 0.8 to 1.5 eV too narrow, and can close."], "structure": {"cell": {"a": 8.502, "b": 5.908, "c": 7.876, "beta": 98.37}, "sites": [["Tl", "2a", 0, 0, 0], ["Cu", "2c", 0, 0, 0.5], ["Tc", "4i", 0.3876, 0, 0.7085], ["O", "4i", 0.2327, 0, 0.5398], ["O", "4i", 0.3169, 0, 0.9021], ["O", "8j", 0.0001, 0.2578, 0.3071]], "relaxed_in": "r²SCAN", "before_relaxation": {"source": "a calculated one from the Alexandria database", "space_group": "C2/m", "cell": {"a": 8.855, "b": 6, "c": 8.067, "beta": 96.49}, "sites": [["Tl", "2a", 0, 0, 0], ["Cu", "2c", 0, 0, 0.5], ["Tc", "4i", 0.3743, 0, 0.7113], ["O", "4i", 0.2219, 0, 0.5518], ["O", "4i", 0.3076, 0, 0.9068], ["O", "8j", 0.0165, 0.2582, 0.3085]]}}, "values": {"formation_energy_eV_per_atom": -1.37, "energy_above_hull_meV_per_atom": 7, "cohesive_energy_eV_per_atom": 4.8, "band_gap_eV": 0.73, "gap_is_direct": true, "least_direct_gap_eV": 0.73, "density_g_per_cm3": 5.02, "volume_Å3_per_atom": 16.31, "magnetic_order": "none", "formation_energy_with_spin_orbit_eV_per_atom": -1.352, "band_gap_with_spin_orbit_eV": 0.71, "least_direct_gap_with_spin_orbit_eV": 0.71, "dimensions_of_bonding": 3, "is_polar": false, "nearest_neighbours_Å": {"Tc–O": 1.72, "Cu–O": 1.96, "Tl–O": 2.86}, "neighbours": {"Tl": "10 O (4 at 2.86, 2 at 2.91 and 4 at 3.38 Å)", "Cu": "6 O (2 at 1.96 and 4 at 2.15 Å) [CuO₆ octahedron]", "Tc": "4 O (1 at 1.72 and 3 at 1.73 Å) [TcO₄ tetrahedron]", "O1": "1 Tc at 1.73 Å and 1 Cu at 1.96 Å (Tc–O–Cu 140°)", "O2": "1 Tc at 1.72 Å and 3 Tl (1 at 2.91 and 2 at 3.38 Å)", "O3": "1 Tc at 1.73 Å, 1 Cu at 2.15 Å (Tc–O–Cu 134°) and 1 Tl at 2.86 Å"}, "shortest_distances_of_other_pairs_Å": {"Cu–Tc": 3.46, "Tl–Tc": 3.78, "Tl–Cu": 3.94}, "lowest_mixture_of_other_formulas": [{"formula": "CuTcO4", "space_group": "Cmcm", "share_of_atoms": 0.5, "formation_energy_eV_per_atom": -1.288, "structure_is_from": "Alexandria"}, {"formula": "TlTcO4", "space_group": "P2_1/c", "share_of_atoms": 0.5, "formation_energy_eV_per_atom": -1.466, "structure_is_by_analogy": true}], "energy_above_that_mixture_meV_per_atom": 7}, "notes_on_the_results": {"notes": ["DFT reaches this structure both by itself and after a learned potential has taken the relaxation's first steps. No distortion of lower symmetry was looked for, except any that an order of spins or orbitals brings, so the crystal may be unstable against one.", "Through its 10 O, Tl shares edges with 6 Tl, 2 Cu and 4 Tc, and corners with 2 Tc. Through its 6 O, Cu shares edges with 2 Tl, and corners with 6 Tc. Through its 4 O, Tc shares edges with 2 Tl, and corners with 1 Tl and 3 Cu.", "No moments survive from a start with parallel spins.", "The band gap is direct, at the zone-boundary point k = (1, 0, 0). Here k is in the reciprocal axes of the conventional cell."]}, "run_times": {"relaxation_and_ground_state": ["The learned potential PET-MAD, first guess at the structure, which DFT may not use (12 atoms): 14 s on 4 vCPUs (AMD EPYC).", "Our DFT code, r²SCAN single point, 5 runs (12 atoms): from 14 s (75 k-points) to 29 s (48 k-points, spin-polarised) on 4 vCPUs (Intel Xeon), summing to 2.0 min.", "Our DFT code, r²SCAN relaxation, 2 runs (12 atoms): 10 s (100 k-points, 8 steps) and 11 s (196 k-points, 2 steps) on 16 vCPUs (Intel Xeon).", "Our DFT code, r²SCAN relaxation, 2 runs (12 atoms, 48 k-points): 23 s (7 steps) and 40 s (6 steps) on 4 vCPUs (Intel Xeon).", "Our DFT code, r²SCAN single point with band energies (12 atoms, 120 k-points, bands at 184 k-points): 25 s on 16 vCPUs (Intel Xeon).", "Our DFT code, r²SCAN single point with band energies (12 atoms, 120 k-points, bands at 5 k-points): 22 s on 4 vCPUs (Intel Xeon).", "Our DFT code, r²SCAN+SOC single point with band energies (12 atoms, 75 k-points, bands at 11 k-points): 14 s on 16 vCPUs (Intel Xeon).", "Together these used 31 vCPU-minutes."]}}